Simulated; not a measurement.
{"material": "amorphous TiO₂", "defect": "Co in place of Ti", "method": "These results are calculated by density functional theory, in the hybrid HSE06 unless a key names another functional. The film is modelled by 6 periodic cells, with no surface, which were chosen from 8 for a low energy and a wide gap. First the learned potential PET-MAD-S 1.6 quenched them from the melt at about 50 K/ps, with springs to keep hot anions from pairing. r²SCAN then aged each by keeping whichever of over 100 local disturbances lowered it, and r²SCAN+rVV10 relaxed it to zero stress. Plain r²SCAN then relaxed its atoms once more. Each site is a random Ti atom of a cell. The film only relaxes about the defect, and isn't melted or annealed with it, so an impurity that was there during growth may be bonded otherwise. Our plane-wave PAW DFT code relaxed each charge at fixed volume and spin, first in r²SCAN (500 eV) from distorted starts and from the neighbouring charges' structures, and then in HSE06 (450 eV) from the best of those, and at some sites also from the bond that two holes make in the cell with nothing added, at Γ. Spin–orbit coupling and zero-point motion are left out. Charged cells have Kumagai and Oba's correction, and vertical levels that of Gake et al., both in our own code, with the film's dielectric constants from perturbation theory in r²SCAN, at Γ in one to three of its cells. A carrier that is trapped away from the defect gets a point charge of its own, even in a neutral cell. Where such a neutral has one pair and no spin, the defect's point charge is shifted by the dipole of the ions' moves. With a distant carrier the correction is rough, and can be off by more than the error stated below.", "known_error": "In our tests, mostly on vacancies, H and main-group guests in oxides and nitrides, a site's thermodynamic level in HSE06 moved by 0.05 eV in VASP at the same structures (root mean square), by 0.2 in a cell four times as large, and by 0.2 with 60% more starts, which moved a mean of six sites by 0.1. Most hardly moved, and a few by 1 eV or more. Those starts moved HSE06's vertical levels by 0.4 eV, and formation energies in both HSE06 and r²SCAN by 0.2, apart from two sites in Si₃N₄. Where we compared them, HSE06's gaps of such cells lay from about 1.5 eV under measured ones (SiO₂ and AlN) to about 1 over (Nb₂O₅), so whether a level near an edge is in a real film's gap isn't settled.", "check_against_measurements": "In HSE06, eleven vertical levels in amorphous oxides were 0.9 eV from measured absorption, photoemission and detrapping energies (root mean square), which misses our bar of 0.6, though an absorption also has the attraction that these leave out. The error in a change was 1.2 eV, against 2.1 for predicting none. HSE06's thermodynamic levels in two silicate glasses failed against redox potentials in melts: under 80% of pairs were in order, and changes were worse than predicting none. A melt compensates each charge and these cells don't, and the errors follow the defect's charge, by about 1 eV for each unit.", "definitions": "A level is the Fermi level at which two relaxed charges are equal in energy, whatever barrier lies between them. A vertical level keeps the atoms of its first charge, and has no attraction between electron and hole. Each method's edges are its own highest filled and lowest empty levels of the same cell with nothing added. They can be tail states, and they and the film's own traps can lie on the miscoordinated atoms that a fast quench leaves. U is the level at which a charge gains an electron less that at which it loses one. It is given only at sites where every carrier is on or beside the defect, and the spin on the Co changes in both steps with no bond between anions made or broken, so its mean needn't be the difference of the mean levels. A carrier counts as spread if under about half of it lies in a sphere of 15 atoms' volume. So small a cell can't hold a shallow, hydrogen-like state. A state with no unpaired electron is spin-restricted. Each method has its own state of each charge, which is the lowest that it found before any correction, except that one with a spread carrier has to be 0.7 eV lower to count, and one with a carrier trapped elsewhere 0.5 eV. Charges that weren't tried can be lower, as the film itself can trap further carriers. A bond is any contact within 0.45 Å of the covalent radii's sum that no third atom bridges at over 80°. But two cations, or two anions, that have two N or O neighbours in common count as bonded only if they share a filled orbital near the gap. Formation energies have the Fermi level at the method's own valence edge, and exchange atoms with fcc Co and ω-Ti. They leave out what the glass itself gained, where undoing the defect shows a gain. If the Co held all the change, its formal valence would be the charge plus 4. An atom's spin or share is that in its Voronoi cell. Where a state lists contacts between the film's cations, two that have an N or O neighbour in common appear only if they share a filled orbital near the gap. A real bond can be missing from that list.", "charges_tried": ["+1", "0", "−1", "−2", "−3"], "site": "2 of 6", "place_angstrom": [5.18, 2.3, 7.91], "bonds_of_the_Ti_that_was_there_in_r2scan": "O at 1.86, O at 1.89, O at 1.92, O at 1.98, O at 2.08, O at 2.12 Å", "the_host_cells_atoms_by_number_of_bonds_in_r2scan": {"O": {"2": 16, "3": 46, "4": 10}, "Ti": {"5": 8, "6": 26, "7": 2}}, "structure_before_relaxing_made_from_the_r2scan_host": {"lattice_angstrom": [[10.793, -0.065, -0.27], [-0.067, 10.968, -0.284], [-0.276, -0.288, 10.715]], "positions_angstrom": {"O1": [7.68, 6.9, 1.8], "O2": [7.91, 8.21, 5.47], "O3": [10.62, 1.47, -0.19], "O4": [2.48, 8.18, 9.56], "O5": [7.06, 0.1, 5.81], "O6": [9.34, 9.24, 10.44], "O7": [0.48, 2.34, 2.52], "O8": [8.64, 2.74, 4.87], "O9": [9.69, 10.28, 5.7], "O10": [10.11, 0.92, 4.14], "O11": [2.57, 9.88, 7.36], "O12": [8.84, 8.46, 7.78], "O13": [8.07, 4.98, 10.7], "O14": [4.33, 8.24, 6.93], "O15": [4.32, 9.82, 9.29], "O16": [4.97, 2.05, 4.67], "O17": [9.86, 8.01, 3.84], "O18": [8.25, 10.81, 8.24], "O19": [2.88, 0.3, 4.16], "O20": [3.62, 3.24, 7.32], "O21": [2.43, 6.11, 8.13], "O22": [8.29, 9.58, 2.93], "O23": [10.29, 6.23, 5.7], "O24": [3.7, 8.66, 4.06], "O25": [3.19, 6.56, 1.28], "O26": [7.42, 1.4, 3.32], "O27": [0.3, 3.58, 5.52], "O28": [8.16, 3.48, 1.76], "O29": [2.38, 2.29, 10.95], "O30": [8.43, 4.74, 6.47], "O31": [6.6, 2.62, 6.76], "O32": [1.12, 6.57, 0.01], "O33": [5.7, 4.17, 8.3], "O34": [7.05, 7.51, 9.61], "O35": [1.03, 5.68, 3.93], "O36": [1.36, 1.11, 6.26], "O37": [6.39, 9.19, 7.71], "O38": [5.96, 7.65, 3.84], "O39": [5.81, 10.2, 2.46], "O40": [5.01, 2.38, 9.98], "O41": [9.69, 2.17, 7.36], "O42": [9.18, 0.67, 1.75], "O43": [7.97, 2.4, 9.58], "O44": [7.0, 10.34, -0.1], "O45": [4.77, 6.48, 9.31], "O46": [5.75, 0.61, 8.55], "O47": [2.72, 3.16, 4.46], "O48": [0.59, 8.34, 7.14], "O49": [8.39, 5.83, 3.86], "O50": [1.73, 4.38, 1.92], "O51": [5.93, 4.85, 0.42], "O52": [4.22, 0.58, 0.74], "O53": [0.42, 10.17, 2.49], "O54": [2.4, 7.18, 5.72], "O55": [1.58, -0.3, 0.36], "O56": [0.13, 0.1, 8.54], "O57": [4.55, 3.57, 2.22], "O58": [5.46, 7.79, 1.02], "O59": [10.3, 5.99, 1.4], "O60": [1.02, 9.45, 4.84], "O61": [9.71, 6.04, 8.53], "O62": [3.93, 5.65, 4.1], "O63": [3.25, 9.34, 1.69], "O64": [4.84, 5.87, 6.65], "O65": [3.21, 4.57, 9.9], "O66": [4.19, 0.79, 6.79], "O67": [9.92, 4.03, 3.16], "O68": [1.45, 7.81, 3.03], "O69": [10.62, 3.69, 10.07], "O70": [6.11, 4.32, 4.86], "O71": [7.11, 6.44, 7.26], "O72": [6.73, 1.64, 0.95], "Ti73": [6.8, 1.71, 5.08], "Ti74": [9.37, 1.26, 8.88], "Ti75": [3.12, 1.49, 5.43], "Ti76": [2.88, 6.72, -0.52], "Ti77": [1.0, 2.9, 0.78], "Ti78": [0.69, 7.38, 4.84], "Ti79": [9.46, 4.66, 4.98], "Ti80": [4.55, 10.14, 7.52], "Ti81": [5.34, 11.38, 10.14], "Ti82": [0.75, 10.3, 6.89], "Ti83": [3.88, 4.9, 8.06], "Ti84": [4.17, 7.09, 5.09], "Ti85": [10.0, 9.93, 3.7], "Ti86": [7.85, 7.73, 3.62], "Ti87": [5.73, 7.37, 8.01], "Ti88": [4.15, 3.65, 0.41], "Ti89": [9.19, 2.19, 3.0], "Ti90": [4.51, 3.84, 3.96], "Ti91": [1.5, 6.31, 1.97], "Ti92": [8.02, 9.75, 6.44], "Ti93": [6.54, 4.63, 6.6], "Ti94": [3.15, 10.07, -0.01], "Ti95": [9.02, 6.75, 7.08], "Ti96": [10.62, 10.78, 0.53], "Ti97": [1.13, 3.84, 3.64], "Ti98": [7.22, 3.37, 0.14], "Ti99": [9.9, 5.3, 10.18], "Ti100": [4.94, 8.68, 2.54], "Ti101": [7.38, 0.04, 2.01], "Ti102": [2.29, 7.95, 7.55], "Ti103": [6.54, 6.63, 0.21], "Ti104": [10.45, 1.89, 5.76], "Ti105": [2.18, 9.62, 3.31], "Ti106": [7.88, 9.18, 9.34], "Ti107": [8.73, 5.3, 2.02], "Co108": [5.18, 2.3, 7.91]}}, "gap_in_hse06_ev": 4.27, "gap_in_r2scan_ev": 3.01, "levels": [{"charges": "+1/0", "above_valence_edge_in_hse06_ev": 2.16, "below_conduction_edge_in_hse06_ev": 2.11, "above_valence_edge_in_r2scan_ev": 0.9, "notes_on_hse06": ["Here a carrier lies mainly on the film's atoms beyond the defect's first neighbours at charge +1, in a trap that the film has anyway or that the defect made."]}, {"charges": "0/−1", "above_valence_edge_in_hse06_ev": 1.45, "below_conduction_edge_in_hse06_ev": 2.82, "above_valence_edge_in_r2scan_ev": 1.23}, {"charges": "−1/−2", "above_valence_edge_in_hse06_ev": 2.11, "below_conduction_edge_in_hse06_ev": 2.16, "above_valence_edge_in_r2scan_ev": 1.68}, {"charges": "−2/−3", "above_valence_edge_in_hse06_ev": 3.64, "below_conduction_edge_in_hse06_ev": 0.63, "above_valence_edge_in_r2scan_ev": 3.25, "notes_on_hse06": ["Here a carrier lies mainly on the film's atoms beyond the defect's first neighbours at charge −3, in a trap that the film has anyway or that the defect made."]}, {"charges": "+1/−1", "above_valence_edge_in_hse06_ev": 1.81, "below_conduction_edge_in_hse06_ev": 2.47, "above_valence_edge_in_r2scan_ev": 1.06, "notes_on_hse06": ["Here a carrier lies mainly on the film's atoms beyond the defect's first neighbours at charge +1, in a trap that the film has anyway or that the defect made."]}], "vertical_levels": [{"from_charge": "0", "to_charge": "+1", "above_valence_edge_in_hse06_ev": 1.2, "below_conduction_edge_in_hse06_ev": 3.07}, {"from_charge": "−1", "to_charge": "0", "above_valence_edge_in_hse06_ev": 0.0, "below_conduction_edge_in_hse06_ev": 4.27}, {"from_charge": "−1", "to_charge": "−2", "above_valence_edge_in_hse06_ev": 3.0, "below_conduction_edge_in_hse06_ev": 1.27}, {"from_charge": "−2", "to_charge": "−1", "above_valence_edge_in_hse06_ev": 1.26, "below_conduction_edge_in_hse06_ev": 3.01}], "states_in_hse06": [{"charge": "+1", "unpaired_electrons": 4, "carriers": "some trapped elsewhere in the film", "lowest_of_the_charges_tried_at_fermi_levels": "below 1.81 eV", "formation_energy_in_r2scan_ev": 6.2, "correction_included_in_hse06_ev": 0.0, "bonds_of_the_added_Co": "O at 1.80, O at 1.86, O at 1.88, O at 2.04, O at 2.20 Å", "new_bonds_between_anions": ["O43–O72 at 1.43 Å"], "atoms_with_most_spin": [{"atom": "Co108", "spin": 3.14}, {"atom": "O20", "spin": 0.24, "from_the_added_atom_angstrom": 1.9, "bonds": "Ti at 1.82, Co at 1.86, Ti at 2.67 Å"}, {"atom": "O46", "spin": 0.18, "from_the_added_atom_angstrom": 1.8, "bonds": "Co at 1.80, Ti at 1.90, Ti at 1.98 Å"}, {"atom": "O33", "spin": 0.15, "from_the_added_atom_angstrom": 2.0, "bonds": "Ti at 1.91, Ti at 2.01, Co at 2.04, Ti at 2.65 Å"}], "trapped_pairs": [{"what": "two holes, in a new bond", "mainly_on": [{"atom": "O43", "from_the_added_atom_angstrom": 2.9, "bonds": "O at 1.43, Ti at 1.82 Å"}, {"atom": "O72", "from_the_added_atom_angstrom": 4.0, "bonds": "O at 1.43, Ti at 1.97, Ti at 2.01 Å"}]}], "other_minima": [{"uncorrected_energy_over_this_in_hse06_ev": 0.86, "unpaired_electrons": 2, "carriers": "on or beside the defect"}, {"uncorrected_energy_over_this_in_hse06_ev": 1.02, "unpaired_electrons": 4, "carriers": "on or beside the defect"}, {"uncorrected_energy_over_this_in_hse06_ev": 1.03, "unpaired_electrons": 2, "carriers": "on or beside the defect"}, {"uncorrected_energy_over_this_in_hse06_ev": 1.08, "unpaired_electrons": 4, "carriers": "on or beside the defect"}, {"uncorrected_energy_over_this_in_hse06_ev": 1.28, "unpaired_electrons": 4}, {"uncorrected_energy_over_this_in_hse06_ev": 1.29, "unpaired_electrons": 2}, {"uncorrected_energy_over_this_in_hse06_ev": 1.67, "unpaired_electrons": 4, "carriers": "on or beside the defect"}], "unpaired_electrons_tried_in_either_method": [0, 2, 4], "starts": {"HSE06": 11, "r²SCAN": 29}, "largest_force_ev_per_angstrom": 0.028, "relaxed_positions_of_atoms_that_moved_over_0.15_angstrom": {"O3": [10.84, 1.49, -0.22], "O4": [2.52, 8.17, 9.71], "O6": [9.39, 9.5, 10.46], "O7": [0.79, 2.19, 2.43], "O8": [8.33, 2.87, 4.66], "O10": [9.9, 0.97, 4.12], "O13": [8.18, 5.04, 10.55], "O14": [4.19, 8.23, 7.1], "O20": [3.54, 3.28, 7.19], "O24": [3.7, 8.63, 4.22], "O26": [7.16, 1.4, 3.09], "O27": [0.16, 3.5, 5.4], "O28": [7.96, 3.56, 1.62], "O29": [2.66, 2.36, 11.0], "O31": [6.56, 2.73, 6.6], "O34": [6.95, 7.82, 9.66], "O37": [6.26, 9.32, 7.53], "O39": [5.81, 10.15, 2.65], "O40": [5.47, 2.31, 10.78], "O43": [7.57, 2.73, 8.94], "O44": [7.04, 10.68, 0.06], "O46": [5.33, 0.83, 8.66], "O48": [0.55, 8.41, 7.43], "O51": [5.97, 5.08, 0.4], "O52": [4.34, 0.48, 0.98], "O54": [2.19, 7.17, 5.88], "O55": [1.66, -0.3, 0.55], "O57": [4.58, 3.85, 2.35], "O58": [5.42, 7.93, 1.07], "O62": [3.72, 5.72, 4.26], "O63": [3.25, 9.26, 1.82], "O66": [4.2, 0.6, 6.56], "O67": [9.87, 3.91, 3.0], "O69": [10.81, 3.7, 10.0], "O70": [5.97, 4.54, 4.92], "O71": [7.09, 6.43, 7.43], "O72": [8.59, 2.41, -0.72], "Ti74": [9.6, 1.15, 8.79], "Ti76": [3.02, 6.67, -0.45], "Ti77": [1.26, 2.9, 0.72], "Ti78": [0.63, 7.22, 4.73], "Ti84": [3.9, 7.09, 5.32], "Ti85": [10.07, 9.92, 3.84], "Ti88": [4.42, 3.77, 0.57], "Ti89": [8.86, 2.26, 2.87], "Ti90": [4.41, 3.98, 4.08], "Ti94": [3.21, 10.03, 0.14], "Ti96": [10.7, 10.98, 0.65], "Ti97": [1.07, 3.65, 3.54], "Ti98": [7.3, 3.79, -0.21], "Ti99": [10.09, 5.29, 10.1], "Ti100": [4.94, 8.64, 2.72], "Ti101": [7.45, -0.19, 2.22], "Ti102": [2.24, 7.95, 7.78], "Ti103": [6.51, 6.89, 0.23], "Ti104": [10.51, 1.75, 5.69], "Ti106": [8.03, 9.32, 9.32], "Co108": [5.06, 2.31, 7.65]}}, {"charge": "0", "unpaired_electrons": 3, "carriers": "on or beside the defect", "formation_energy_in_r2scan_ev": 7.1, "bonds_of_the_added_Co": "O at 1.86, O at 1.94, O at 2.01, O at 2.03 Å", "new_bonds_between_anions": ["O43–O72 at 1.43 Å"], "atoms_with_most_spin": [{"atom": "Co108", "spin": 2.68}], "other_minima": [{"uncorrected_energy_over_this_in_hse06_ev": 0.16, "unpaired_electrons": 5}, {"uncorrected_energy_over_this_in_hse06_ev": 0.2, "unpaired_electrons": 3}, {"uncorrected_energy_over_this_in_hse06_ev": 0.2, "unpaired_electrons": 1}, {"uncorrected_energy_over_this_in_hse06_ev": 0.27, "unpaired_electrons": 3}, {"uncorrected_energy_over_this_in_hse06_ev": 0.33, "unpaired_electrons": 1}, {"uncorrected_energy_over_this_in_hse06_ev": 0.67, "unpaired_electrons": 5}, {"uncorrected_energy_over_this_in_hse06_ev": 0.87, "unpaired_electrons": 1, "carriers": "some trapped elsewhere in the film"}, {"uncorrected_energy_over_this_in_hse06_ev": 1.55, "unpaired_electrons": 5, "carriers": "some trapped elsewhere in the film"}], "unpaired_electrons_tried_in_either_method": [1, 3, 5], "starts": {"HSE06": 10, "r²SCAN": 26}, "largest_force_ev_per_angstrom": 0.015, "relaxed_positions_of_atoms_that_moved_over_0.15_angstrom": {"O3": [10.83, 1.48, -0.22], "O5": [7.19, 0.16, 5.75], "O6": [9.38, 9.48, 10.48], "O7": [0.78, 2.19, 2.42], "O8": [8.36, 2.89, 4.66], "O10": [9.92, 0.98, 4.13], "O11": [2.5, 9.89, 7.54], "O13": [8.17, 5.03, 10.55], "O14": [4.15, 8.2, 7.12], "O15": [4.36, 9.74, 9.44], "O20": [3.5, 3.3, 7.11], "O24": [3.7, 8.65, 4.23], "O26": [7.18, 1.42, 3.11], "O27": [0.18, 3.51, 5.4], "O28": [7.96, 3.57, 1.62], "O29": [2.63, 2.35, 10.99], "O30": [8.38, 4.86, 6.35], "O31": [6.66, 2.77, 6.58], "O34": [6.96, 7.81, 9.67], "O37": [6.25, 9.29, 7.51], "O39": [5.8, 10.19, 2.64], "O40": [5.46, 2.3, 10.76], "O43": [7.55, 2.7, 8.96], "O44": [7.04, 10.68, 0.07], "O45": [4.78, 6.64, 9.42], "O46": [5.21, 0.75, 8.67], "O48": [0.53, 8.39, 7.41], "O51": [5.96, 5.08, 0.4], "O52": [4.27, 0.48, 0.93], "O54": [2.18, 7.17, 5.87], "O55": [1.64, -0.35, 0.52], "O57": [4.57, 3.83, 2.34], "O58": [5.43, 7.94, 1.11], "O62": [3.73, 5.73, 4.24], "O63": [3.26, 9.26, 1.83], "O65": [3.36, 4.51, 9.88], "O66": [4.19, 0.4, 6.45], "O67": [9.88, 3.93, 2.99], "O69": [10.77, 3.69, 9.98], "O70": [5.97, 4.54, 4.9], "O71": [7.09, 6.47, 7.41], "O72": [8.55, 2.37, -0.69], "Ti74": [9.57, 1.15, 8.79], "Ti76": [3.04, 6.63, -0.49], "Ti77": [1.24, 2.9, 0.71], "Ti78": [0.64, 7.22, 4.71], "Ti81": [5.23, 11.26, 10.19], "Ti83": [3.84, 4.76, 8.02], "Ti84": [3.9, 7.09, 5.32], "Ti85": [10.07, 9.93, 3.85], "Ti88": [4.41, 3.74, 0.56], "Ti89": [8.88, 2.27, 2.87], "Ti90": [4.42, 3.98, 4.08], "Ti94": [3.2, 9.99, 0.13], "Ti96": [10.71, 10.97, 0.65], "Ti97": [1.09, 3.65, 3.53], "Ti98": [7.29, 3.79, -0.2], "Ti99": [10.09, 5.29, 10.08], "Ti100": [4.95, 8.68, 2.74], "Ti101": [7.46, -0.17, 2.23], "Ti102": [2.22, 7.92, 7.79], "Ti103": [6.49, 6.89, 0.24], "Ti104": [10.54, 1.76, 5.7], "Ti106": [8.02, 9.31, 9.33], "Co108": [5.16, 2.36, 7.74]}}, {"charge": "−1", "unpaired_electrons": 4, "carriers": "on or beside the defect", "lowest_of_the_charges_tried_at_fermi_levels": "above 1.81 eV and below 2.11 eV", "formation_energy_in_r2scan_ev": 8.33, "correction_included_in_hse06_ev": 0.04, "bonds_of_the_added_Co": "O at 1.82, O at 1.85, O at 1.88, O at 1.91, O at 2.16 Å", "atoms_with_most_spin": [{"atom": "Co108", "spin": 3.15}, {"atom": "O43", "spin": 0.18, "from_the_added_atom_angstrom": 1.9, "bonds": "Ti at 1.85, Co at 1.91, Ti at 2.26 Å"}, {"atom": "O46", "spin": 0.18, "from_the_added_atom_angstrom": 1.8, "bonds": "Co at 1.82, Ti at 1.93, Ti at 1.96 Å"}, {"atom": "O33", "spin": 0.17, "from_the_added_atom_angstrom": 1.9, "bonds": "Co at 1.88, Ti at 1.93, Ti at 1.97 Å"}], "other_minima": [{"uncorrected_energy_over_this_in_hse06_ev": 0.11, "unpaired_electrons": 2}, {"uncorrected_energy_over_this_in_hse06_ev": 0.3, "unpaired_electrons": 2}, {"uncorrected_energy_over_this_in_hse06_ev": 0.38, "unpaired_electrons": 4}, {"uncorrected_energy_over_this_in_hse06_ev": 2.29, "unpaired_electrons": 2, "carriers": "some trapped elsewhere in the film"}, {"uncorrected_energy_over_this_in_hse06_ev": 2.29, "unpaired_electrons": 4, "carriers": "some trapped elsewhere in the film"}], "unpaired_electrons_tried_in_either_method": [0, 2, 4], "starts": {"HSE06": 6, "r²SCAN": 25}, "largest_force_ev_per_angstrom": 0.044, "relaxed_positions_of_atoms_that_moved_over_0.15_angstrom": {"O20": [3.3, 3.26, 6.88], "O25": [3.23, 6.37, 1.17], "O30": [8.4, 4.89, 6.33], "O31": [6.9, 2.75, 6.68], "O33": [5.56, 4.11, 8.14], "O40": [5.08, 2.41, 10.2], "O43": [7.71, 2.39, 9.5], "O46": [5.55, 0.66, 8.58], "O47": [2.72, 3.14, 4.26], "O48": [0.55, 8.38, 7.3], "O65": [3.24, 4.46, 9.72], "O66": [4.12, 0.38, 6.51], "Ti74": [9.47, 1.14, 8.8], "Ti75": [3.22, 1.52, 5.54], "Ti76": [2.95, 6.61, -0.64], "Ti78": [0.69, 7.33, 4.64], "Ti83": [3.73, 4.62, 7.82], "Ti84": [4.0, 7.09, 5.17], "Co108": [6.19, 2.35, 8.35]}}, {"charge": "−2", "unpaired_electrons": 3, "carriers": "on or beside the defect", "lowest_of_the_charges_tried_at_fermi_levels": "above 2.11 eV and below 3.64 eV", "formation_energy_in_r2scan_ev": 10.01, "correction_included_in_hse06_ev": 0.16, "bonds_of_the_added_Co": "O at 1.90, O at 1.91, O at 1.96, O at 2.02, O at 2.19 Å", "atoms_with_most_spin": [{"atom": "Co108", "spin": 2.69}], "unpaired_electrons_tried_in_either_method": [1, 3], "starts": {"HSE06": 1, "r²SCAN": 17}, "largest_force_ev_per_angstrom": 0.043, "relaxed_positions_of_atoms_that_moved_over_0.15_angstrom": {"O11": [2.49, 9.87, 7.53], "O20": [3.31, 3.23, 6.84], "O25": [3.23, 6.34, 1.14], "O30": [8.4, 4.9, 6.32], "O31": [6.9, 2.77, 6.62], "O33": [5.55, 4.17, 8.1], "O40": [5.09, 2.4, 10.23], "O43": [7.82, 2.36, 9.57], "O46": [5.46, 0.61, 8.6], "O47": [2.71, 3.15, 4.24], "O48": [0.54, 8.39, 7.3], "O65": [3.25, 4.44, 9.68], "O66": [4.1, 0.35, 6.48], "Ti75": [3.23, 1.53, 5.56], "Ti76": [2.95, 6.59, -0.68], "Ti78": [0.69, 7.34, 4.62], "Ti83": [3.76, 4.61, 7.79], "Ti84": [3.99, 7.09, 5.16], "Co108": [6.2, 2.34, 8.35]}}, {"charge": "−3", "unpaired_electrons": 4, "carriers": "some trapped elsewhere in the film", "lowest_of_the_charges_tried_at_fermi_levels": "above 3.64 eV", "formation_energy_in_r2scan_ev": 13.26, "correction_included_in_hse06_ev": 0.28, "bonds_of_the_added_Co": "O at 1.90, O at 1.91, O at 1.95, O at 2.02, O at 2.19 Å", "atoms_with_most_spin": [{"atom": "Co108", "spin": 2.68}, {"atom": "Ti89", "spin": 0.73, "from_the_added_atom_angstrom": 6.0, "bonds": "O at 2.03, O at 2.03, O at 2.04, O at 2.04, O at 2.05, O at 2.11, O at 2.17 Å"}], "other_minima": [{"uncorrected_energy_over_this_in_hse06_ev": 0.0, "unpaired_electrons": 2}, {"uncorrected_energy_over_this_in_hse06_ev": 0.4, "unpaired_electrons": 2}], "unpaired_electrons_tried_in_either_method": [0, 2, 4], "starts": {"HSE06": 3, "r²SCAN": 19}, "largest_force_ev_per_angstrom": 0.021, "relaxed_positions_of_atoms_that_moved_over_0.15_angstrom": {"O8": [8.8, 2.83, 4.88], "O11": [2.5, 9.88, 7.52], "O20": [3.29, 3.25, 6.86], "O25": [3.23, 6.36, 1.15], "O26": [7.48, 1.37, 3.46], "O30": [8.39, 4.91, 6.32], "O31": [6.89, 2.76, 6.62], "O33": [5.55, 4.16, 8.11], "O40": [5.11, 2.41, 10.24], "O45": [4.76, 6.58, 9.43], "O46": [5.48, 0.62, 8.61], "O47": [2.7, 3.15, 4.25], "O48": [0.56, 8.4, 7.32], "O65": [3.26, 4.45, 9.7], "O66": [4.1, 0.38, 6.51], "Ti75": [3.17, 1.53, 5.58], "Ti76": [2.96, 6.61, -0.66], "Ti78": [0.69, 7.33, 4.63], "Ti83": [3.76, 4.62, 7.81], "Ti84": [4.0, 7.09, 5.17], "Co108": [6.23, 2.35, 8.36]}}]}